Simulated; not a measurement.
{"formula": "TlSrBr2Cl", "space_group": "Cmcm", "property": "band gap", "method": {"name": "HSE06, without phonons or spin–orbit coupling, but for the values that name the coupling", "program": "dft", "known_error": "In our tests on ten halides of Tl or Pb, HSE06 without spin–orbit coupling missed the measured gap by 0.3 eV on average, either way."}, "notes": ["The change that spin–orbit coupling makes to the gap is from HSE06 made self-consistent with it.", "In our tests on five halides of Tl or Pb, HSE06's gap with the coupling was 0.4 to 1.0 eV narrower than the measured one.", "Coordinates of k are in the reciprocal axes of the conventional cell."], "values": {"band_gap_eV": 4.57, "gap_type": "indirect", "valence_top_at": "Γ", "conduction_bottom_at": "zone-boundary point k = (0, 1, 0)", "least_direct_gap_eV": 4.9, "least_direct_gap_at": "zone-boundary point k = (0, 1, 0)", "band_gap_with_spin_orbit_eV": 4.34, "least_direct_gap_with_spin_orbit_eV": 4.68}, "structure": {"cell": {"a": 4.438, "b": 14.143, "c": 10.546}, "sites": [["Tl", "4c", 0, 0.2637, 0.25], ["Sr", "4a", 0, 0, 0], ["Br", "8f", 0, 0.3591, 0.5567], ["Cl", "4c", 0, 0.9228, 0.25]], "relaxed_in": "r²SCAN+rVV10", "starting_structure": "a calculated one, made by putting other elements into a structure from the Materials Project or the Crystallography Open Database and relaxing it with the learned potential PET-OMat"}, "ground_state": {"method": "r²SCAN+rVV10", "program": "dft", "energy_above_hull_meV_per_atom": 51, "band_gap_eV": 4.06, "band_gap_with_spin_orbit_eV": 3.81, "magnetic_order": "none"}, "run_times": {"this_property": ["HSE06 single point with band energies (10 atoms, 24 k-points, bands at 4 k-points): 18 s on 16 vCPUs (AMD EPYC).", "HSE06 single point (10 atoms, 12 k-points): 10 s on 16 vCPUs (Intel Xeon Platinum 8488C).", "HSE06+SOC single point (10 atoms, 12 k-points): 36 s on 16 vCPUs (Intel Xeon).", "Together these used 17 vCPU-minutes."]}}